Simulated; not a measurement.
{"formula": "C9H14AgN3O5", "space_group": "P-1", "property": "effective masses", "method": {"name": "r²SCAN+rVV10 without spin–orbit coupling or phonons, as the bare bands' conductivity masses, averaged over each edge's carriers at 300 K", "program": "The DFT code and BoltzTraP2 26.3.1"}, "notes": ["A carrier's mass is the harmonic mean over directions.", "The distance to the next band is the least at one k-point, among the states within 0.1 eV of the edge.", "A density-of-states mass gives the effective density of states at 300 K, and can lie under the conductivity mass where a band isn't parabolic.", "Values are capped at 50 mₑ. A heavier mass is only rough, and the interpolation's noise can make it far too light.", "Coordinates of k are in the reciprocal axes of the conventional cell.", "The remaining notes are on the crystal's structure and ground state.", "r²SCAN+rVV10 puts Cu's and Ag's filled d levels too high, so such a compound's gap is typically 0.6 to 1.1 eV too narrow, and can close."], "caution": "Some of these results are doubtful; see the notes after them.", "structure": {"cell": {"a": 7.111, "b": 9.043, "c": 9.899, "alpha": 70.93, "beta": 73.24, "gamma": 81.5}, "sites": [["Ag", "2i", 0.0912, 0.3609, 0.4147], ["C", "2i", 0.1267, 0.9807, 0.2065], ["C", "2i", 0.1656, 0.8886, 0.1121], ["C", "2i", 0.1923, 0.1314, 0.1488], ["C", "2i", 0.2535, 0.6155, 0.7237], ["C", "2i", 0.2642, 0.9422, 0.9642], ["C", "2i", 0.2911, 0.1882, 1.0003], ["C", "2i", 0.3265, 0.0942, 0.9073], ["C", "2i", 0.4599, 0.6531, 0.7138], ["C", "2i", 0.4375, 0.1522, 0.7475], ["O", "2i", -0.0338, 0.6977, 0.2854], ["O", "2i", 0.1772, 0.635, 0.1025], ["O", "2i", 0.222, 0.0414, 0.4988], ["O", "2i", 0.4467, 0.0655, 0.6681], ["O", "2i", 0.4847, 0.7188, 0.2968], ["N", "2i", 0.0994, 0.7297, 0.1702], ["N", "2i", 0.1846, 0.7019, 0.5904], ["N", "2i", 0.3875, 0.4001, 0.401], ["H", "2i", 0.0508, 0.9353, 0.3221], ["H", "2i", 0.1499, 0.6436, 0.8189], ["H", "2i", 0.1702, 0.8199, 0.5786], ["H", "2i", 0.1689, 0.2036, 0.2217], ["H", "2i", 0.2495, 0.4901, 0.7418], ["H", "2i", 0.2891, 0.6932, 0.4967], ["H", "2i", 0.2859, 0.057, 0.5681], ["H", "2i", 0.2922, 0.8681, 0.8933], ["H", "2i", 0.3341, 0.0068, 0.4287], ["H", "2i", 0.3446, 0.3051, 0.9551], ["H", "2i", 0.4122, 0.3431, 0.5025], ["H", "2i", 0.4035, 0.5164, 0.3795], ["H", "2i", 0.4691, 0.7791, 0.69], ["H", "2i", 0.4941, 0.5942, 0.8202]], "relaxed_in": "r²SCAN+rVV10", "starting_structure": "a measured one from the Crystallography Open Database"}, "values": {"electron_mass_mₑ": 17, "electron_masses_by_direction_mₑ": {"at 3° from [11−1]": 6.2, "at 5° from [101]": "over 50", "at 13° from [1−10]": "over 50"}, "electron_density_of_states_mass_mₑ": 15, "effective_density_of_conduction_states_at_300_K_per_cm3": 1.4e+21, "conduction_bottom_at": "zone-boundary point k = (0.5, 0, 0.5)", "distance_to_the_next_conduction_band_eV": 0.08, "hole_mass_mₑ": 2.5, "hole_masses_by_direction_mₑ": {"along a": 1.4, "at 10° from b": 2.2, "normal to the ab plane": "over 50"}, "hole_density_of_states_mass_mₑ": 3.8, "effective_density_of_valence_states_at_300_K_per_cm3": 1.9e+20, "valence_top_at": "zone-boundary point k = (0, 0.5, 0)", "distance_to_the_next_valence_band_eV": 0.4}, "ground_state": {"method": "r²SCAN+rVV10", "program": "dft", "energy_above_hull_meV_per_atom": 269, "magnetic_order": "none"}, "notes_on_the_results": {"notes": ["The conduction band comes within 0.02 eV of its bottom at the zone-boundary point k = (0, 0.5, 0.5) too.", "Electrons, whose edge lies at the zone-boundary point k = (0.5, 0, 0.5): 6.16 mₑ at 3° from [11−1], 100 at 5° from [101] and 140 at 13° from [1−10], with a harmonic mean of 16.7. Their band comes within 0.02 eV of that edge at the zone-boundary point k = (0, 0.5, 0.5), where the gap counts as direct. Their density-of-states mass, with all bands and valleys, is 14.7 mₑ. At the edge's own wavevector, the next band lies 0.23 eV higher. Among the states within 0.1 eV of the edge, that vertical distance falls to about 0.08 eV.", "The valence band comes within 0.02 eV of its top at the zone-boundary point k = (0, 0.5, 0.5) too.", "Holes, whose edge lies at the zone-boundary point k = (0, 0.5, 0): 1.37 mₑ along a, 2.23 at 10° from b and 800 normal to the ab plane, with a harmonic mean of 2.54. Their band comes within 0.02 eV of that edge at the zone-boundary point k = (0, 0.5, 0.5), where the gap counts as direct. Their density-of-states mass, with all bands and valleys, is 3.81 mₑ. At the edge's own wavevector, the next band lies 0.54 eV lower. Among the states within 0.1 eV of the edge, that vertical distance falls to about 0.40 eV.", "The gap of these bands, 1.26 eV, is well under HSE06's with spin–orbit coupling, 2.33, so their edges may be other states than the real ones, or have other shapes.", "The remaining notes are on the crystal's structure and ground state.", "Its volume ends 7% smaller and its cell's b ends 7% shorter than in the measured structure from which it began. The calculation leaves out thermal and zero-point expansion."], "on_the_method": {"known_error": "We have no test on bands as narrow as its electrons', whose masses depend strongly on the functional, and whose real carriers often hop as small polarons."}}, "run_times": {"this_property": ["r²SCAN+rVV10 single point with band energies, 6 runs (64 atoms, 18 k-points): from 11 s (bands at 2 k-points) to 63 s (bands at 320 k-points) on 16 vCPUs (AMD EPYC), summing to 4.5 min.", "BoltzTraP2, band interpolation and Boltzmann transport (64 atoms, 4 bands, 548 irreducible k-points): 4 s on 4 vCPUs (Intel Xeon).", "Together these used 73 vCPU-minutes."]}}